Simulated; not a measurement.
{"formula": "Tl2MgUSe4", "space_group": "P2/m", "property": "electric field gradients and quadrupole couplings", "method": {"name": "r²SCAN+rVV10", "program": "dft", "known_error": "In our tests on 74 crystals, none a known magnet or with a U, 83 quadrupole couplings lay typically 10% from the measured ones, but small ones can be far off, and in four salts with nearly degenerate d orbitals Fe's Mössbauer splittings were mostly 1.6 to 3 times too large."}, "notes": ["The gradients are for atoms at rest. Vzz is the tensor's principal value of largest size. A coupling is the size of eQVzz/h, for the isotope's tabulated quadrupole moment Q (Stone, IAEA, INDC(NDS)-0833, 2021). A site's number counts its element's sites in the structure's order.", "Spin–orbit coupling is left out, which can move the gradients at and beside Tl and U. In our tests it moved some heavy elements' by next to nothing, and Bi's in Bi₂Se₃ by over half.", "We haven't compared a gradient at Tl1 and Tl2 with measurement, so the known error doesn't cover it.", "The gradients are those of the magnetic state, whose order, uneven filling of the orbitals or slight distortion can give a site a gradient or an asymmetry that the structure's symmetry forbids. Where it makes a site's atoms differ, the largest is given. An NQR line leaves out the hyperfine field of that order, which would split it.", "The remaining notes are on the crystal's structure and ground state.", "A partly filled 5f shell has several states in r²SCAN, and a calculation can end in one that is up to 0.1 eV per atom above the lowest, with another gap and another ranking of the magnetic orders.", "The ground state's moments on uranium are the spins alone, without the orbital moments that spin–orbit coupling brings. The real moments on uranium, and their order, may be quite different, or they may vanish.", "r²SCAN puts the filled 5f levels of uranium too high and the empty ones too low, so the real gap may be much wider than r²SCAN's.", "With spin–orbit coupling a gap in r²SCAN+rVV10 is usually too narrow, so it needn't be nearer the real one than the gap without.", "r²SCAN+rVV10 can choose the wrong magnetic order, or give one to a crystal that really has none."], "structure": {"cell": {"a": 6.926, "b": 4.141, "c": 8.058, "beta": 107.24}, "sites": [["Tl", "1a", 0, 0, 0], ["Tl", "1e", 0.5, 0.5, 0], ["Mg", "1f", 0, 0.5, 0.5], ["U", "1g", 0.5, 0, 0.5], ["Se", "2m", 0.2298, 0, 0.6969], ["Se", "2n", 0.2601, 0.5, 0.2935]], "relaxed_in": "r²SCAN+rVV10", "starting_structure": "a calculated one from the Alexandria database"}, "values": {"sites": {"Tl1": {"Vzz_1e21_V_per_m2": -7.29, "asymmetry": 0.28}, "Tl2": {"Vzz_1e21_V_per_m2": -6.37, "asymmetry": 0.09}, "Mg": {"Vzz_1e21_V_per_m2": -0.21, "asymmetry": 0.28, "Vzz_axis": "along b", "isotope": "25Mg", "quadrupole_coupling_size_MHz": 1.03, "highest_NQR_line_MHz": 0.305}, "U": {"Vzz_1e21_V_per_m2": null}, "Se1": {"Vzz_1e21_V_per_m2": -5.39, "asymmetry": 0.55}, "Se2": {"Vzz_1e21_V_per_m2": 4.94, "asymmetry": 0.65}}}, "ground_state": {"method": "r²SCAN+rVV10", "program": "dft", "energy_above_hull_meV_per_atom": 18, "magnetic_order": "antiferromagnetic"}, "notes_on_the_results": {"notes": ["In 10²¹ V/m², Vzz comes out as +7.87 (asymmetry 0.30) at U. That isn't given as a value, since the f shell may be partly filled, and this calculation can't be relied on for which of its orbitals are filled."]}, "run_times": {"this_property": ["r²SCAN+rVV10 single point with electric field gradients (16 atoms, 192 k-points, spin-polarised): 10 min on 16 vCPUs (Intel Xeon)."]}}